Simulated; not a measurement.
{"property": "adsorption energy", "adsorbate": "F", "adsorbate_name": "fluorine atom", "adsorbate_formula": "F", "surface": "bare Re(0001)", "series": ["Adsorption of single atoms on bare Re(0001), changing the element", "Adsorption of the radicals CH3, NH2, OH and F on bare Re(0001), changing the element", "Adsorption of F on the close-packed faces of bare metals, changing the metal"], "definition": "The energy of the slab with one adsorbate, less those of the relaxed clean slab and the free adsorbate, so that a negative one means binding. It has no zero-point, thermal or spin–orbit term.", "method": "Plane-wave PAW DFT, with a dipole correction and Gaussian smearing of 0.2 eV, extrapolated to none. r²SCAN+rVV10 relaxed the slabs at a cutoff of 570 eV with a shifted 2×2 mesh, and their energies are single points with a Γ-centred 3×3 mesh. rev-vdW-DF2, vdW-DF2 and RPBE each relaxed the lowest structure and its references again, with no search of its own (so a looser form may be lower in it) and with the slab scaled to its own lattice, at 510 eV (570 for vdW-DF2). The free adsorbate is in a box, at Γ with 0.01 eV of smearing. The DFT code's cutoffs are the middle of a smooth edge, and its single points have its search for lower electronic states. The slab's runs have no spin, and that with the adsorbate was tested for a magnetic state.", "slab": "The slab was cut from the bulk crystal, with 4 atomic layers. The lowest 2 are held at the bulk's places. Its cell has 64 Re, and one adsorbate on one side, which is 0.95 per nm².", "search": "The learned potential PET-MAD with D3 and another learned potential proposed poses from 128 starts and 8 further moves. DFT took a few steps in 4 trials, and went on to relax 3. The search didn't look for reactions with the surface or for sites beneath it, which may lie lower. Starts were put in contact, so a barrier may lie between the gas and a structure here.", "known_errors": "Against 21 measured energies of atoms, CH₃, CO and NO on late transition metals, most at a higher coverage than ours, r²SCAN+rVV10 failed our check. It missed them by 0.55 eV on average (23% of their mean), always binding too strongly, and changes between like cases by 0.14 eV (38%). The other methods' errors in the energies were 20% in rev-vdW-DF2, 8% in vdW-DF2 and 8% in RPBE. For CO and NO alone r²SCAN+rVV10's error was 51%, and it put CO on another site on 4 of 5 metals where it is measured on top. None of those adsorbates had F. Against the RPA on its own structures, on Cu, Ru, Mo and TiN, r²SCAN+rVV10 bound molecules more strongly by 0.42 eV on average (44%, in 38 cases), and atoms and radicals by 0.45 eV (12%, in 17). rev-vdW-DF2 did so by 21% and 13%. In 70 random cases, two searches that were at least as thorough as this one differed by over 0.05 eV in five (by up to 1.2 eV, or about 50%), and in a sixth only one of them found a minimum with the molecule whole. So a lower structure is missed in a few per cent or more. In 25 cases, 1.3 to 2 times the area moved the energy by 0.02 eV on average (1%), and 0.19 at most. On ten metallic faces two more held layers moved CO's and O's energies by 0.06 eV on average (2%), and by 0.13 at most.", "adsorption_energy_eV": {"r²SCAN+rVV10": -4.45, "rev-vdW-DF2": -4.46, "vdW-DF2": -4.19, "RPBE": -3.91}, "agreement": "The 4 functionals agree on the sign. They span 0.55 eV, or 12% of r²SCAN+rVV10's value.", "the_same_from_half_of_F2_eV": {"r²SCAN+rVV10": -3.59, "rev-vdW-DF2": -3.28, "vdW-DF2": -3.28, "RPBE": -2.93}, "in_r²SCAN+rVV10": {"geometry": {"about": "A bond here is a distance within 0.4 Å of the sum of two covalent radii, or 0.3 Å with H.", "binding": "It is bonded to 3 Re of the surface, in a hollow with an atom of the next layer beneath it.", "bonds_to_the_surface": {"adsorbate F to surface Re": {"ang": [2.21, 2.21, 2.23], "bond_index_ICOBI": [0.2, 0.2, 0.2]}}, "height_of_its_lowest_F_over_the_outermost_Re_ang": 1.49, "largest_move_in_the_slab_but_for_H_ang": {"Re": 0.08}, "shortest_distance_to_its_periodic_images_ang": 11.01}, "parts_of_the_energy_eV": {"straining_the_slab": 0.17, "joining_the_two_in_those_shapes": -4.62}, "rVV10's_term_within_the_whole_eV": -0.11, "bader_charges_e": {"net_on_the_adsorbate's_atoms": -0.7, "at_its_closest_bonds_before_and_after": {"surface Re": [-0.08, 0.11]}}, "work_function_clean_and_covered_eV": [5.11, 5.1], "d_band_centre_of_the_clean_site_from_the_fermi_level_eV": {"Re": -0.39}, "moments_muB": {"free_adsorbate": 1.0, "clean_slab": 0.0, "slab_with_the_adsorbate": 0.0, "of_which_on_the_adsorbate_by_hirshfeld": 0.0}, "vibrations": {"about": "Harmonic and unscaled. The slab is fixed. Modes against the surface are rough, and those under 100 cm⁻¹ aren't listed.", "adsorbed_per_cm": [350, 214, 209], "change_of_zero_point_energy_on_adsorption_eV": 0.05}, "other_relaxed_structures": [{"binding": "It is bonded to 1 Re of the surface.", "closest_bonds": ["adsorbate F to surface Re, 1.90 Å"], "energy_from_the_same_zero_eV": -4.21}], "structure": {"about": "In Å, from the slab's nearest atom, with z along the outward normal.", "cell_ang": [[11.006, 0.0, 0.0], [-5.503, 9.532, 0.0], [0.0, 0.0, 24.0]], "adsorbate": ["F 1.42 0.84 1.47"], "nearest_atoms_of_the_slab": ["Re 0.00 0.00 0.00", "Re 1.44 2.49 0.00", "Re 2.87 0.00 0.00", "Re -1.35 2.44 -0.02", "Re 1.43 0.83 -2.07", "Re 1.43 -2.38 -0.03", "Re 4.22 2.44 -0.03", "Re -2.69 0.03 -0.04", "Re 0.06 4.80 -0.04", "Re -1.32 -2.35 -0.04"]}}, "as_the_other_functionals_relaxed_it": {"rev-vdW-DF2": {"lattice_longer_by_percent": 0.5, "bond_from_its_F_to_Re_ang": 2.23}, "vdW-DF2": {"lattice_longer_by_percent": 3.0, "bond_from_its_F_to_Re_ang": 2.29}, "RPBE": {"lattice_longer_by_percent": 1.2, "bond_from_its_F_to_Re_ang": 2.27}}, "orbital_levels_from_the_vacuum_eV": {"about": "An empty level within 1.2 eV of the vacuum is left out.", "r²SCAN+rVV10": {"free_adsorbate": {"highest_filled": -10.74, "lowest_empty": -8.07}}}, "runs_below": "They are those on the slab with its adsorbate, and any that ran out of memory. The references' had like inputs, and are left out with their warnings. The first steps were stopped after six on purpose, which the DFT code can call a failure.", "run_times": ["relaxations with a learned potential, and not DFT (65 atoms): 6 s on one shared H100.", "search for poses with the learned potential PET-MAD-S 1.6.0 and D3 (65 atoms): 304 s on 16 vCPUs (AMD EPYC).", "r²SCAN+rVV10 first steps from several poses in the DFT code (65 atoms): 410 s on 8 vCPUs (AMD EPYC).", "r²SCAN+rVV10 relaxation (65 atoms): 198 s on 8 vCPUs (AMD EPYC).", "r²SCAN+rVV10 forces at displaced structures, for vibrations, in the DFT code (65 atoms): 229 s on 8 vCPUs (AMD EPYC).", "r²SCAN+rVV10 single point (65 atoms): 632 s on 16 vCPUs (AMD EPYC).", "r²SCAN+rVV10 single point (65 atoms): 212 s on 8 vCPUs (AMD EPYC).", "rev-vdW-DF2 relaxation (65 atoms): 69 s on 8 vCPUs (AMD EPYC).", "rev-vdW-DF2 single point (65 atoms): 56 s on 8 vCPUs (AMD EPYC).", "vdW-DF2 relaxation (65 atoms): 159 s on 8 vCPUs (AMD EPYC).", "vdW-DF2 single point (65 atoms): 69 s on 8 vCPUs (AMD EPYC).", "RPBE relaxation (65 atoms): 48 s on 8 vCPUs (AMD EPYC).", "RPBE single point (65 atoms): 79 s on 8 vCPUs (AMD EPYC)."]}